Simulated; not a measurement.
{"formula": "ScRhSn", "space_group": "P6_3/mmc", "property": "Mössbauer parameters", "of": {"nucleus": "119Sn"}, "method": {"name": "r²SCAN", "program": "dft", "known_error": "In our tests its isomer shifts missed 27 measured ones by 0.12 mm/s on average, and its splittings were typically a quarter off, and too large for tin(II)."}, "notes": ["The parameters are for atoms at rest. Velocities are for the γ ray of 23.87 keV. The splitting has the sign of eQVzz, for the excited level's tabulated quadrupole moment Q of −132 mb (Stone, IAEA, INDC(NDS)-0833, 2021).", "The isomer shift is against CaSnO₃ or SnO₂, from the density at the nucleus by a straight line that is fitted to the measured shifts of 27 sites. How well it ranks similar crystals hasn't been tested.", "Spin–orbit coupling is left out, which can move the gradients at and beside Sn. In our tests it moved some heavy elements' by next to nothing, and Bi's in Bi₂Se₃ by over half."], "structure": {"cell": {"a": 4.594, "c": 6.064}, "sites": [["Sc", "2a", 0, 0, 0], ["Rh", "2c", "1/3", "2/3", 0.25], ["Sn", "2d", "1/3", "2/3", 0.75]], "relaxed_in": "r²SCAN", "starting_structure": "a calculated one from the Alexandria database"}, "values": {"sites": {"Sn": {"isomer_shift_mm_per_s": 1.6, "quadrupole_splitting_mm_per_s": -2.16, "Vzz_1e21_V_per_m2": 26.0, "asymmetry": 0, "Vzz_axis": "along c"}}}, "ground_state": {"method": "r²SCAN", "program": "dft", "energy_above_hull_meV_per_atom": 38, "magnetic_order": "none"}, "notes_on_the_results": {"notes": ["By Löwdin's projections, Sn's valence shell holds 1.36 s and 3.07 p electrons, of which the p orbital along the axis of Vzz holds 0.87 electrons, and the two across it 1.10 each on average. These counts move charge from anions to cations, so they compare only between sites with like neighbours, and to about 0.03 electron. In our tests such counts followed large changes of a gradient, but not always those of about 10%. In a few test crystals an s electron was worth about +3.6 mm/s of shift, and a p electron −0.4.", "The remaining notes are on the crystal's structure and ground state.", "Another structure of this formula, one built by analogy with a form of LuRhSn, in space group P-62m, lies 38 meV per atom below the crystal."]}, "run_times": {"this_property": ["r²SCAN single point with electric field gradients (6 atoms, 4,536 k-points): 9 s on 16 vCPUs (Intel Xeon).", "r²SCAN single point with electric field gradients (6 atoms, 2,156 k-points): 16 s on 4 vCPUs (AMD EPYC).", "r²SCAN single point (6 atoms, 968 k-points): 19 s on 4 vCPUs (Intel Xeon).", "Together these used 4.7 vCPU-minutes."]}}